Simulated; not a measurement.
{"formula": "Na3Tl2InI6", "space_group": "C2/m", "property": "Bader charges", "method": {"name": "r²SCAN+rVV10, with Bader's analysis of the density", "program": "our DFT code", "known_error": "In our tests on over 100 crystals, our DFT code's and VASP's mean charges of an element differed by 0.01 e in the median, and by about 0.3 e at most, in perchlorates, where our DFT code's match a calculation with all the electrons."}, "notes": ["A Bader charge is not an oxidation state: in a salt it's usually smaller, and in an alloy it also counts how the atoms share the space.", "Our own script averages the atoms' charges, and gives any maximum of the density on a bond between two like atoms of a non-metal or metalloid to those atoms.", "The values leave out spin–orbit coupling.", "The remaining notes are on the crystal's structure and ground state.", "Without spin–orbit coupling, the gap in r²SCAN+rVV10 of a halide of Tl or Pb is typically about 10% too narrow.", "With spin–orbit coupling a gap in r²SCAN+rVV10 is usually too narrow, so it needn't be nearer the real one than the gap without."], "values": {"mean_charges_e": {"Na": 0.87, "Tl": 0.59, "In": 0.64, "I": -0.74}, "mean_basin_volumes_Å3": {"Na": 10.4, "Tl": 33.3, "In": 32.4, "I": 52.7}}, "structure": {"cell": {"a": 20.812, "b": 4.647, "c": 9.597, "beta": 105.89}, "sites": [["Na", "2a", 0, 0, 0], ["Na", "4i", 0.3332, 0, 0.6667], ["Tl", "4i", 0.3336, 0, 0.1671], ["In", "2c", 0, 0, 0.5], ["I", "4i", 0.1606, 0, 0.0983], ["I", "4i", 0.1722, 0, 0.5678], ["I", "4i", 0.4939, 0, 0.7636]], "relaxed_in": "r²SCAN+rVV10", "starting_structure": "a calculated one from the Alexandria database"}, "ground_state": {"method": "r²SCAN+rVV10", "program": "our DFT code", "energy_above_hull_meV_per_atom": 27, "magnetic_order": "none"}, "run_times": {"this_property": ["Our DFT code, r²SCAN+rVV10 single point with Bader charges (12 atoms, 96 k-points): 25 s on 16 vCPUs (Intel Xeon)."]}}